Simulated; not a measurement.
{"formula": "Mg3Hf2ZrN6", "space_group": "C2/m", "property": "infrared spectrum", "method": {"name": "r²SCAN, from the harmonic vibrations at Γ and the Born charges", "program": "dft", "known_error": "In our tests of r²SCAN on 200 measured infrared and Raman lines of 41 crystals, half of the frequencies were within 1.6% and nine in ten within 7%, soft ones worst, but no intensity was compared with a measurement."}, "notes": ["By symmetry, the optical modes are 7Ag + 8Bg, seen in Raman spectra alone; and 7Au + 11Bu, seen in infrared spectra alone.", "Only a few kinds of bond are examined in naming a mode's motion, so it may also stretch others.", "The lines are at their harmonic, transverse frequencies. Stability away from Γ wasn't calculated. Intensities are areas, averaged over directions and for a mole of the formula as it's written. A relative one has the largest as 100, and is null where symmetry forbids the line. Brackets give the direction of the field that is absorbed. Only the main shares of the kinetic energy are given.", "The values leave out spin–orbit coupling.", "The remaining notes are on the crystal's structure and ground state.", "The gap in r²SCAN is typically 20 to 30% too narrow, by our tests."], "caution": "Some of these results are doubtful; see the notes after them.", "structure": {"cell": {"a": 5.529, "b": 9.576, "c": 5.443, "beta": 109.79}, "sites": [["Mg", "2a", 0, 0, 0], ["Mg", "4g", 0, 0.333, 0], ["Hf", "4h", 0, 0.1667, 0.5], ["Zr", "2d", 0, 0.5, 0.5], ["N", "4i", 0.2437, 0, 0.7377], ["N", "8j", 0.2468, 0.3322, 0.7372]], "relaxed_in": "r²SCAN", "starting_structure": "a calculated one from the Alexandria database"}, "values": {"infrared_active_lines": 18, "strongest_line_cm-1": 297, "its_intensity_km_per_mol": 6788, "total_intensity_km_per_mol": 21522, "highest_polar_longitudinal_frequency_cm-1": 676, "lines": [{"frequency_cm-1": 102, "symmetry": "Bg", "relative_intensity": null, "raman_active": true, "kinetic_energy": "Hf 97%"}, {"frequency_cm-1": 123, "symmetry": "Bu (⊥ b)", "relative_intensity": 0, "raman_active": false, "kinetic_energy": "Zr 67%, Hf 26%"}, {"frequency_cm-1": 156, "symmetry": "Bu (⊥ b)", "relative_intensity": 19, "raman_active": false, "kinetic_energy": "Mg 54%, Hf 22%, N 21%"}, {"frequency_cm-1": 156, "symmetry": "Au (∥ b)", "relative_intensity": 19, "raman_active": false, "kinetic_energy": "Mg 54%, Hf 22%, N 21%"}, {"frequency_cm-1": 194, "symmetry": "Bg", "relative_intensity": null, "raman_active": true, "kinetic_energy": "Hf 90%"}, {"frequency_cm-1": 198, "symmetry": "Ag", "relative_intensity": null, "raman_active": true, "kinetic_energy": "Hf 91%"}, {"frequency_cm-1": 238, "symmetry": "Bu (⊥ b)", "relative_intensity": 0, "raman_active": false, "kinetic_energy": "Zr 56%, Mg 31%"}, {"frequency_cm-1": 242, "symmetry": "Au (∥ b)", "relative_intensity": 0, "raman_active": false, "kinetic_energy": "Zr 51%, Mg 37%"}, {"frequency_cm-1": 295, "symmetry": "Bu (⊥ b)", "relative_intensity": 90, "raman_active": false, "kinetic_energy": "N 59%, Mg 40%"}, {"frequency_cm-1": 296, "symmetry": "Bg", "relative_intensity": null, "raman_active": true, "kinetic_energy": "Mg 91%"}, {"frequency_cm-1": 297, "symmetry": "Au (∥ b)", "relative_intensity": 100, "raman_active": false, "kinetic_energy": "N 65%, Mg 34%"}, {"frequency_cm-1": 300, "symmetry": "Ag", "relative_intensity": null, "raman_active": true, "kinetic_energy": "Mg 89%"}, {"frequency_cm-1": 307, "symmetry": "Bu (⊥ b)", "relative_intensity": 8, "raman_active": false, "kinetic_energy": "Mg 88%"}, {"frequency_cm-1": 313, "symmetry": "Bg", "relative_intensity": null, "raman_active": true, "kinetic_energy": "Mg 92%"}, {"frequency_cm-1": 314, "symmetry": "Au (∥ b)", "relative_intensity": 1, "raman_active": false, "kinetic_energy": "Mg 60%, Zr 30%"}, {"frequency_cm-1": 325, "symmetry": "Bu (⊥ b)", "relative_intensity": 4, "raman_active": false, "kinetic_energy": "Mg 64%, Zr 25%"}, {"frequency_cm-1": 337, "symmetry": "Bu (⊥ b)", "relative_intensity": 70, "raman_active": false, "kinetic_energy": "N 57%, Mg 42%"}, {"frequency_cm-1": 430, "symmetry": "Bu (⊥ b)", "relative_intensity": 5, "raman_active": false, "kinetic_energy": "Mg 45%, N 27%"}, {"frequency_cm-1": 450, "symmetry": "Bu (⊥ b)", "relative_intensity": 0, "raman_active": false, "kinetic_energy": "N 99%"}, {"frequency_cm-1": 455, "symmetry": "Bg", "relative_intensity": null, "raman_active": true, "kinetic_energy": "N 99%", "motion": "stretches Hf–N"}, {"frequency_cm-1": 481, "symmetry": "Ag", "relative_intensity": null, "raman_active": true, "kinetic_energy": "N 100%", "motion": "stretches Zr–N and Hf–N"}, {"frequency_cm-1": 481, "symmetry": "Bg", "relative_intensity": null, "raman_active": true, "kinetic_energy": "N 100%", "motion": "stretches Hf–N"}, {"frequency_cm-1": 484, "symmetry": "Au (∥ b)", "relative_intensity": 0, "raman_active": false, "kinetic_energy": "N 97%", "motion": "stretches Hf–N"}, {"frequency_cm-1": 485, "symmetry": "Ag", "relative_intensity": null, "raman_active": true, "kinetic_energy": "N 98%", "motion": "stretches Hf–N"}, {"frequency_cm-1": 507, "symmetry": "Bu (⊥ b)", "relative_intensity": 0, "raman_active": false, "kinetic_energy": "N 97%", "motion": "stretches Hf–N"}, {"frequency_cm-1": 509, "symmetry": "Bg", "relative_intensity": null, "raman_active": true, "kinetic_energy": "N 98%", "motion": "stretches Hf–N"}, {"frequency_cm-1": 526, "symmetry": "Bu (⊥ b)", "relative_intensity": 0, "raman_active": false, "kinetic_energy": "N 98%", "motion": "stretches Zr–N"}, {"frequency_cm-1": 532, "symmetry": "Bg", "relative_intensity": null, "raman_active": true, "kinetic_energy": "N 98%", "motion": "stretches Hf–N"}, {"frequency_cm-1": 539, "symmetry": "Au (∥ b)", "relative_intensity": 0, "raman_active": false, "kinetic_energy": "N 100%"}, {"frequency_cm-1": 540, "symmetry": "Ag", "relative_intensity": null, "raman_active": true, "kinetic_energy": "N 100%", "motion": "stretches Hf–N"}, {"frequency_cm-1": 634, "symmetry": "Ag", "relative_intensity": null, "raman_active": true, "kinetic_energy": "N 100%", "motion": "stretches Zr–N"}, {"frequency_cm-1": 640, "symmetry": "Au (∥ b)", "relative_intensity": 0, "raman_active": false, "kinetic_energy": "N 100%", "motion": "stretches Hf–N"}, {"frequency_cm-1": 655, "symmetry": "Ag", "relative_intensity": null, "raman_active": true, "kinetic_energy": "N 100%", "motion": "stretches Hf–N"}]}, "ground_state": {"method": "r²SCAN", "program": "dft", "energy_above_hull_meV_per_atom": 13, "magnetic_order": "none"}, "notes_on_the_results": {"notes": ["The second strongest line, at 295 cm⁻¹, is 90% as strong as the strongest, so a small error could make them change places.", "The Born charges, as means over directions and each element's atoms, are 2.27 for Mg, 5.11 for Hf, 5.35 for Zr and −3.73 for N. A line's dipole needn't follow from the mean Born charges, since their principal values run from 1.89 to 2.97 for Mg, from 3.10 to 6.11 for Hf and from 3.31 to 6.38 for Zr."]}, "run_times": {"this_property": ["r²SCAN DFPT Γ-point phonons, permittivity and Born charges with their ground state (12 atoms, 5×5×5 k-mesh, further k-points of its own for the field's response): 33 s on 16 vCPUs (AMD EPYC)."]}}